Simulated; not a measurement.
{"formula": "KLiWO4·H2O", "space_group": "Pbca", "property": "refractive index and optical absorption", "method": {"name": "r²SCAN by independent particles, moved to HSE06's gap, without excitons, local fields, phonons or spin–orbit coupling", "program": "dft", "known_error": "In our tests on 54 crystals with direct gaps over 1.2 eV, it missed the refractive index measured below the gap by 3% on average, while Abbe numbers were about a quarter too high, and absorption near the edge was often only half the measured."}, "notes": ["If p, d or f levels of W form a band edge, spin–orbit coupling mixes them, which can brighten a weak or forbidden transition, though not one that parity forbids.", "The onsets share the error of HSE06's gap. In our tests on 35 oxides of early transition metals to which it gave over 4 eV, HSE06's gap was always wider than the measured one, mostly an edge of absorption, by 1.0 eV on average.", "Coordinates of k are in the reciprocal axes of the conventional cell.", "The remaining notes are on the crystal's structure and ground state.", "In a wide-gap oxide of Ti, V, Nb, Ta, Mo or W, the gap in r²SCAN is typically 0 to 15% below the measured edge of absorption, by our tests."], "structure": {"cell": {"a": 7.691, "b": 12.837, "c": 10.628}, "sites": [["K", "8c", 0.1883, 0.1332, 0.197], ["Li", "8c", 0.0132, 0.1768, 0.9317], ["W", "8c", 0.0631, 0.6235, 0.87], ["O", "8c", 0.0334, 0.0031, 0.6669], ["O", "8c", 0.0666, 0.1945, 0.5191], ["O", "8c", 0.0809, 0.7012, 0.7316], ["O", "8c", 0.1384, 0.6056, 0.4462], ["O", "8c", 0.2251, 0.1007, 0.934], ["H", "8c", 0.1597, 0.5302, 0.4431], ["H", "8c", 0.2514, 0.6357, 0.4723]], "relaxed_in": "r²SCAN", "starting_structure": "a measured one from the Crystallography Open Database"}, "values": {"refractive_index_at_long_wavelengths": 1.69, "electronic_permittivity": 2.86, "refractive_index_at_589_nm": 1.71, "refractive_index_at_589_nm_by_polarisation": {"along a": 1.71, "along b": 1.73, "along c": 1.7}, "birefringence_at_long_wavelengths": 0.034, "birefringence_at_589_nm": 0.035, "abbe_number": 44, "onset_of_direct_absorption_at_1_per_μm_eV": 6.83, "onset_above_band_gap_eV": 0.03, "onset_of_direct_absorption_at_10_per_μm_eV": 6.9, "direct_absorption_at_589_nm_per_μm": 0, "efficiency_of_an_ideal_solar_cell_0.5_μm_thick_by_direct_absorption_percent": 0.0}, "ground_state": {"method": "r²SCAN", "program": "dft", "energy_above_hull_meV_per_atom": 0, "magnetic_order": "none"}, "notes_on_the_results": {"notes": ["Every transition is moved up by 1.03 eV, which makes the least direct gap 6.81 eV, as in HSE06. That is also its band gap.", "The transition across r²SCAN's least direct gap, at a point near k = (0.33, 0, 0), is weak: its Kane energy 2|p|²/m is 0.03 eV, as a mean over polarisations (0.06 along a, 0.00 along b and 0.01 along c). Several states lie at each end, and the Kane energy is summed over those at one end. The first transition at that point whose mean Kane energy is 1 eV or more lies 0.18 eV higher. But absorption is strong just above that gap, so the transition across the least direct gap doesn't describe the edge.", "The polarisations' onsets lie close together: their spread, from where one reaches 1 per μm to where all do, is 0.04 eV.", "Up to 14 eV, the mean ε₂, smoothed by 0.1 eV, has 5 peaks, of which the lowest in energy and the most prominent are 6.9 at 7.2 eV, 3.3 at 8.9 eV, 4.6 at 10.9 eV and 3.8 at 11.5 eV."]}, "run_times": {"this_property": ["HSE06 single point with band energies (80 atoms, 4 k-points, bands at 7 k-points): 55 s on 32 vCPUs (AMD EPYC).", "r²SCAN single point with independent-particle optics (80 atoms, 24 k-points, 515 bands, k·p interpolation between the k-points): 2.3 min on 16 vCPUs (AMD EPYC).", "r²SCAN single point with independent-particle optics (80 atoms, 24 k-points, 1 k-point for the optics, 198 empty bands): 68 s on 16 vCPUs (AMD EPYC).", "Together these used 84 vCPU-minutes."]}}